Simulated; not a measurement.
{"formula": "PtAu14Sn", "space_group": "Amm2", "property": "plasma frequency and Fermi velocity", "method": {"name": "r²SCAN", "program": "The DFT code and BoltzTraP2 26.3.1", "known_error": "In our tests on 28 metals, its plasma frequencies missed the measured ones by 13% in the median and were mostly too high, most of all in the magnets Fe and FeSn, at 1.7 and 2.6 times the measured."}, "notes": ["BoltzTraP2 interpolated the bands from 12909 irreducible k-points. The sums over the Fermi surface are at 300 K, without spin–orbit coupling. The plasma frequency is Drude's, unscreened. All electrons are taken to have one mean free path λ, which isn't calculated. Correlations that make electrons heavier are left out."], "structure": {"cell": {"a": 9.726, "b": 5.747, "c": 10.104}, "sites": [["Pt", "2a", 0, 0, 0], ["Au", "2b", 0.5, 0, 0.1641], ["Au", "2b", 0.5, 0, 0.6646], ["Au", "4c", 0.2484, 0, 0.8321], ["Au", "4c", 0.2544, 0, 0.3306], ["Au", "4d", 0, 0.2482, 0.2497], ["Au", "4e", 0.5, 0.2493, 0.9144], ["Au", "8f", 0.2507, 0.249, 0.0813], ["Sn", "2a", 0, 0, 0.4986]], "relaxed_in": "r²SCAN", "starting_structure": "a calculated one from the Alexandria database"}, "values": {"plasma_frequency_eV": 5.16, "rms_fermi_velocity_1e5_m_per_s": 7.28, "resistivity_times_mean_free_path_1e-16_ohm_m2": 14.7, "lowest_plasma_frequency_eV": 5.0, "highest_plasma_frequency_eV": 5.39, "resistivity_times_mean_free_path_along_best_axis_1e-16_ohm_m2": 14.2, "resistivity_times_mean_free_path_along_worst_axis_1e-16_ohm_m2": 15.3}, "ground_state": {"method": "r²SCAN", "program": "dft", "energy_above_hull_meV_per_atom": 68, "magnetic_order": "none"}, "notes_on_the_results": {"notes": ["The plasma frequency is 5.39 eV along b, 5.08 along a and 5.00 along c, with a root mean square of 5.16. On their own k-mesh, these sums have 0.34 states per eV and atom at the Fermi level.", "The resistivity times λ is 14.2 × 10⁻¹⁶ Ω m² along a, 14.7 along b and 15.3 along c, with a harmonic mean of 14.7."]}, "run_times": {"this_property": ["r²SCAN single point with band energies, 45 runs (16 atoms, 180 k-points): from 40 s (bands at 55 k-points) to 5.3 min (bands at 645 k-points) on 16 vCPUs (Intel Xeon), summing to 2.4 h.", "BoltzTraP2, band interpolation and Boltzmann transport, 5 runs (16 atoms): from 5 s (5 bands, 55 irreducible k-points) to 36 s (6 bands, 2,349 irreducible k-points) on 4 vCPUs (AMD EPYC), summing to 66 s.", "BoltzTraP2, band interpolation and Boltzmann transport, 2 runs (16 atoms, 6 bands): 2.4 min (6,472 irreducible k-points) and 10 min (12,909 irreducible k-points) on 32 vCPUs.", "Together these used 46 vCPU-hours."]}}